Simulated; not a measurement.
{"material": "amorphous Si₁₁Sb₇Te₅₅Se₂₇", "family": "selector and phase-change alloys", "design": {"base": "Te", "second": "Si", "second_percent": 11, "third": "Se", "third_percent": 27, "fourth": "Sb", "fourth_percent": 7}, "nominal_atomic_percent": {"Sb": 7.0, "Se": 27.0, "Si": 11.0, "Te": 55.0}, "method": "One cell of this glass, which learned potentials quenched from the melt and DFT then relaxed. One cell's values scatter about the glass's. The melts were cooled under a load, which was chosen to bring six trial glasses near their measured densities. So fast a quench leaves more disorder than a real glass has, and the composition may really crystallise or unmix. The cells were relaxed in r²SCAN+rVV10 at one k-point, without spin, first by VASP and then more tightly by our DFT code, which moved this cell's atoms by up to 0.03 Å. The density, the neighbours, the spectrum and HSE06's levels are our DFT code's, of the cells as it left them. The moduli, the formation energy and any dielectric constant are VASP's, of the cells as VASP had left them. A cell counts as relaxed if no force is over 0.15 eV/Å. A learned potential proposes how the ions follow a strain or a field, and directions in which it slides are pinned. That can leave one cell's modulus a fifth too high. The moduli are Voigt's averages, an upper bound. Neighbours are counted within 0.4 Å of the sum of their covalent radii but not across four-membered rings, and their means are over the atoms. The mean bond length averages each kind of bond's median. The formation energy is from the elements' crystals and molecules, whose runs had their own cutoff and k-meshes, with no correction. The electrons' responses are plain r²SCAN's. The spectrum is our DFT code's, of independent electrons on a 2×2×2 mesh, with the empty bands raised by HSE06's shift. Tauc's line is fitted where α is 100,000 to 400,000 per cm. The index is at 1550 nm, from that spectrum alone. The index leaves out the defects' absorption, below the Tauc gap or under 0.25 eV in r²SCAN. From that cut up to the foot of the range of Tauc's fit, or to 0.2 eV above the cut if that is higher, ε₂ is capped by a curve of Tauc's form, (1 − cut/E)², which is scaled to meet the spectrum there, so that ε₂ falls to zero with no step. That shape is a choice. The cut, and the share of ε₂ that the cap keeps, are the whole glass's. A nearly gapless cell's index can be a fifth from the others'. In plain r²SCAN this cell's gap is 0.29 eV at Γ, but 0.04 eV on the spectrum's mesh, so a gap at Γ overstates its band gap.", "check_against_measurements": {"summary": "Against measurements on chalcogenide films and glasses, this method's mean error, and its root-mean-square error in a change, were: density 3% low and 4% (32 cases, and 1 with no value); Young's modulus 14% low and 20% (32 cases); index 7% high and 11% (18 cases); dielectric constant κ 4% high and 24% (8 cases, and 2 with no value); Tauc gap 22% low and 29% (27 cases). Over amorphous materials of all sorts, they were 1% high and 2% for 50 bond lengths, and 1% high and 13% for 53 coordination numbers. Between like materials the Tauc gap did no better than predicting no change. There were too few cases to judge dielectric constant κ. No formation energy or thermal conductivity was compared. The check didn't have the cap on the spectrum, or our DFT code's relaxation, spectra and levels, so the errors with those are untested.", "properties": {"density": {"bar": "met", "least_change_taken_as_resolved": "10%"}, "Young's modulus": {"bar": "missed, with an error in a change of 20%, against a bar of 13% and 44% for predicting no change", "least_change_taken_as_resolved": "22%"}, "refractive index": {"bar": "missed, with an error in a change of 11%, against a bar of 3.5% and 22% for predicting no change", "least_change_taken_as_resolved": "13%"}, "mean bond length": {"bar": "missed, with an error in a change of 2.7% among films, against a bar of 2% and 22% for predicting no change", "least_change_taken_as_resolved": "4%"}, "mean coordination number": {"bar": "missed, with an error in a change of 13% (15% among films), against a bar of 10% and 69% for predicting no change", "least_change_taken_as_resolved": "17%"}}, "failed": {"Tauc gap, between like materials": "an error in a change of 29%, against a bar of 9% and 24% for predicting no change"}}, "caution": "Some of these results are doubtful; see the notes after them.", "atoms_in_the_cell": {"Sb": 6, "Se": 27, "Si": 11, "Te": 54}, "density_g_per_cm3": 4.924, "youngs_modulus_gpa": null, "mean_coordination": 2.388, "mean_bond_length_angstrom": 2.609, "formation_energy_ev_per_atom": -0.061, "refractive_index": 3.545, "tauc_gap_ev": 0.748, "bulk_modulus_gpa": null, "shear_modulus_gpa": null, "hse06_gap_between_levels_at_gamma_ev": 0.422, "failures": ["It gave no response to a field. As VASP had left it, its gap in r²SCAN is under 0.25 eV, which is too narrow for a finite field."], "structure_from_the_learned_potential": {"cubic_cell_side_angstrom": 14.982, "positions_angstrom": {"Sb": [[1.024, 7.463, 3.452], [5.155, 9.454, 2.39], [9.384, 1.851, 0.099], [13.009, 1.011, 14.394], [1.108, 7.131, 10.794], [6.204, 8.461, 13.025]], "Se": [[11.28, 2.373, 5.706], [13.013, 14.694, 7.949], [14.845, 7.981, 1.153], [0.171, 8.955, 12.585], [12.539, 5.681, 7.026], [13.29, 4.959, 3.681], [0.181, 12.128, 10.407], [14.738, 2.546, 6.185], [13.282, 14.378, 4.474], [14.273, 11.41, 6.727], [2.52, 10.662, 7.709], [0.735, 0.297, 11.896], [11.526, 1.472, 1.529], [4.121, 6.166, 2.412], [3.227, 8.528, 10.078], [10.895, 1.469, 12.922], [8.167, 14.426, 0.114], [1.934, 9.93, 3.32], [14.131, 8.459, 5.035], [1.931, 14.129, 7.809], [10.769, 7.613, 4.134], [6.263, 5.512, 14.337], [10.874, 12.086, 5.752], [1.063, 11.405, 14.896], [14.585, 8.464, 9.079], [13.56, 11.448, 2.347], [12.786, 13.35, 14.129]], "Si": [[3.643, 12.641, 7.414], [8.075, 11.423, 1.52], [0.864, 12.139, 8.203], [14.307, 9.957, 10.781], [0.352, 10.152, 1.669], [14.385, 12.815, 0.657], [12.805, 13.091, 6.303], [13.076, 0.991, 6.065], [12.694, 6.744, 4.988], [4.275, 6.252, 0.173], [12.973, 3.889, 5.683]], "Te": [[9.363, 5.434, 4.347], [10.988, 10.111, 7.616], [7.954, 9.057, 2.344], [13.052, 5.25, 11.655], [10.815, 8.392, 10.184], [13.524, 4.684, 14.281], [10.103, 0.279, 9.964], [9.504, 13.273, 2.566], [9.027, 0.107, 7.316], [1.015, 3.58, 2.23], [5.132, 9.879, 5.36], [2.873, 14.298, 12.712], [0.358, 14.971, 1.48], [9.244, 4.927, 8.691], [5.857, 11.217, 12.309], [7.746, 2.748, 11.944], [7.894, 5.452, 1.785], [5.232, 1.025, 6.024], [2.129, 13.648, 3.384], [3.982, 0.623, 2.851], [5.541, 13.03, 9.068], [10.907, 5.053, 0.354], [6.645, 1.432, 8.429], [4.647, 12.619, 5.093], [3.793, 8.651, 14.502], [4.094, 2.033, 10.025], [13.211, 2.848, 10.346], [8.234, 2.193, 3.201], [9.518, 11.261, 14.354], [10.186, 7.243, 13.879], [2.972, 2.808, 4.166], [11.234, 9.373, 0.384], [8.324, 9.672, 10.787], [8.355, 5.493, 11.193], [2.198, 2.765, 14.911], [8.547, 13.446, 11.198], [6.441, 6.667, 5.55], [7.788, 12.432, 7.546], [2.393, 5.28, 13.758], [3.173, 11.704, 11.482], [1.153, 5.031, 8.417], [11.94, 10.736, 11.154], [3.795, 6.955, 6.398], [3.878, 4.646, 8.104], [7.579, 14.678, 4.229], [5.793, 3.896, 2.875], [5.069, 3.378, 12.292], [5.664, 12.121, 1.419], [6.836, 14.944, 12.811], [1.035, 2.551, 10.189], [6.901, 9.58, 8.292], [8.917, 8.627, 6.59], [5.07, 6.966, 10.857], [7.023, 4.201, 7.173]]}}, "structure_relaxed_by_dft": {"cubic_cell_side_angstrom": 15.027, "positions_angstrom": {"Sb": [[0.833, 7.701, 3.449], [4.989, 9.479, 2.36], [9.338, 1.934, 0.073], [12.923, 1.152, 14.361], [1.164, 7.194, 10.914], [6.168, 8.463, 13.217]], "Se": [[11.298, 2.527, 5.795], [13.175, 14.965, 8.049], [14.841, 8.18, 1.106], [0.198, 9.065, 12.612], [12.497, 5.917, 6.957], [13.225, 5.121, 3.636], [0.175, 12.181, 10.458], [14.769, 2.798, 6.183], [13.263, 14.583, 4.58], [14.368, 11.593, 6.746], [2.543, 10.706, 7.79], [0.971, 0.09, 12.267], [11.496, 1.478, 1.481], [4.095, 6.095, 2.337], [3.386, 8.383, 10.055], [10.809, 1.557, 12.922], [7.969, 14.62, 0.073], [1.803, 10.135, 3.353], [13.894, 8.722, 4.863], [2.007, 14.188, 7.912], [10.575, 7.683, 4.0], [6.252, 5.581, 14.313], [10.931, 12.336, 5.97], [1.024, 11.625, 14.951], [14.729, 8.466, 9.107], [13.489, 11.616, 2.296], [12.777, 13.519, 14.088]], "Si": [[3.688, 12.678, 7.443], [7.94, 11.488, 1.433], [0.911, 12.213, 8.275], [14.385, 9.997, 10.764], [0.272, 10.361, 1.652], [14.323, 12.982, 0.61], [12.915, 13.313, 6.448], [13.136, 1.201, 6.138], [12.555, 6.921, 4.883], [4.191, 6.145, 0.115], [12.955, 4.085, 5.672]], "Te": [[9.323, 5.412, 4.241], [11.009, 10.203, 7.635], [7.785, 9.06, 2.084], [13.155, 5.295, 11.698], [10.965, 8.285, 10.103], [13.565, 4.835, 14.357], [10.304, 14.855, 9.89], [9.399, 13.169, 2.675], [9.152, 14.812, 7.224], [1.027, 3.564, 2.362], [5.138, 9.881, 5.312], [3.308, 14.339, 12.101], [0.196, 0.079, 1.602], [9.449, 5.196, 8.867], [5.829, 11.072, 12.165], [7.938, 2.739, 11.928], [7.902, 5.447, 1.671], [5.317, 1.09, 6.18], [1.991, 13.785, 3.417], [3.932, 0.577, 2.766], [5.568, 13.146, 9.068], [10.934, 5.119, 0.248], [7.043, 1.362, 8.3], [4.619, 12.62, 5.094], [3.662, 8.561, 14.466], [4.188, 1.88, 10.23], [13.324, 2.837, 10.481], [8.321, 2.165, 3.284], [9.491, 11.384, 14.391], [10.268, 7.352, 13.857], [3.098, 2.754, 4.167], [11.172, 9.503, 0.398], [8.463, 9.403, 10.747], [8.408, 5.457, 11.361], [1.881, 2.512, 0.028], [8.565, 13.334, 11.267], [6.573, 6.557, 5.532], [7.683, 12.15, 7.668], [2.462, 4.92, 13.698], [3.117, 11.489, 11.768], [1.461, 4.795, 8.763], [11.996, 10.707, 11.028], [3.993, 6.765, 6.615], [4.233, 4.648, 8.454], [7.59, 14.713, 4.28], [5.885, 3.848, 2.798], [5.199, 3.252, 12.41], [5.492, 12.105, 1.31], [6.876, 14.937, 12.805], [1.101, 2.478, 10.546], [6.976, 9.367, 8.364], [9.004, 8.758, 6.424], [4.989, 6.74, 11.115], [7.339, 4.253, 7.278]]}}, "structure_as_vasp_had_left_it": {"cubic_cell_side_angstrom": 15.024, "positions_angstrom": {"Sb": [[0.833, 7.687, 3.462], [4.972, 9.47, 2.345], [9.341, 1.933, 0.074], [12.932, 1.153, 14.354], [1.158, 7.182, 10.919], [6.184, 8.455, 13.208]], "Se": [[11.293, 2.532, 5.811], [13.185, 14.964, 8.054], [14.847, 8.17, 1.11], [0.192, 9.062, 12.618], [12.485, 5.927, 6.958], [13.216, 5.124, 3.638], [0.178, 12.175, 10.456], [14.766, 2.81, 6.189], [13.263, 14.591, 4.582], [14.369, 11.593, 6.74], [2.545, 10.698, 7.784], [0.971, 0.095, 12.257], [11.503, 1.476, 1.483], [4.082, 6.102, 2.343], [3.379, 8.382, 10.056], [10.808, 1.552, 12.916], [7.972, 14.608, 0.073], [1.803, 10.127, 3.368], [13.881, 8.73, 4.857], [2.011, 14.183, 7.911], [10.569, 7.688, 3.99], [6.251, 5.579, 14.32], [10.932, 12.343, 5.973], [1.039, 11.618, 14.96], [14.725, 8.465, 9.108], [13.49, 11.61, 2.297], [12.789, 13.51, 14.079]], "Si": [[3.69, 12.672, 7.438], [7.933, 11.486, 1.425], [0.915, 12.207, 8.271], [14.381, 9.993, 10.767], [0.279, 10.351, 1.661], [14.329, 12.975, 0.61], [12.917, 13.316, 6.447], [13.135, 1.209, 6.145], [12.546, 6.928, 4.882], [4.188, 6.148, 0.122], [12.948, 4.092, 5.677]], "Te": [[9.322, 5.408, 4.243], [11.006, 10.204, 7.645], [7.777, 9.053, 2.064], [13.152, 5.296, 11.706], [10.961, 8.284, 10.098], [13.55, 4.81, 14.367], [10.324, 14.826, 9.881], [9.393, 13.165, 2.671], [9.162, 14.804, 7.211], [1.021, 3.57, 2.366], [5.14, 9.865, 5.31], [3.312, 14.337, 12.093], [0.196, 0.081, 1.607], [9.441, 5.216, 8.858], [5.835, 11.074, 12.166], [7.945, 2.735, 11.924], [7.893, 5.45, 1.673], [5.319, 1.087, 6.18], [1.992, 13.772, 3.434], [3.927, 0.575, 2.773], [5.567, 13.148, 9.066], [10.91, 5.11, 0.254], [7.06, 1.369, 8.298], [4.618, 12.612, 5.084], [3.669, 8.563, 14.459], [4.19, 1.887, 10.224], [13.313, 2.837, 10.477], [8.319, 2.168, 3.291], [9.495, 11.386, 14.386], [10.266, 7.347, 13.848], [3.097, 2.754, 4.18], [11.17, 9.496, 0.402], [8.452, 9.421, 10.74], [8.398, 5.467, 11.357], [1.871, 2.498, 0.036], [8.567, 13.321, 11.26], [6.57, 6.567, 5.52], [7.678, 12.143, 7.662], [2.47, 4.913, 13.693], [3.115, 11.477, 11.762], [1.457, 4.806, 8.76], [11.994, 10.712, 11.028], [3.974, 6.756, 6.586], [4.235, 4.647, 8.446], [7.575, 14.711, 4.288], [5.874, 3.845, 2.811], [5.199, 3.259, 12.412], [5.484, 12.106, 1.3], [6.879, 14.939, 12.796], [1.101, 2.479, 10.539], [6.964, 9.36, 8.349], [9.008, 8.764, 6.405], [4.994, 6.735, 11.098], [7.333, 4.259, 7.263]]}}, "notes_on_the_results": {"known_limit": "A later test found that the cells of amorphous Si₁₁Sb₇Te₅₅Se₂₇ have partly unmixed. On average, Te is 80% of the atoms in a cell's richer half and 33% in the other, where a random mix would give about 63% and 47%. The means over the cells may therefore depend on their size, and needn't be a uniform film's.", "why_null": "Values of youngs_modulus_gpa, bulk_modulus_gpa and shear_modulus_gpa that aren't known to be sound are left out."}, "run_times": ["melt and quench on a learned NEP in LAMMPS, and an anneal on PET-MAD-S 1.6, 6 runs (98 to 102 atoms): 810 to 1,083 s each on 4 vCPUs (AMD EPYC).", "r²SCAN+rVV10 relaxation in our DFT code, 6 runs (98 to 102 atoms): 87 to 563 s each on 8 vCPUs (AMD EPYC).", "r²SCAN optical spectrum and HSE06 levels in our DFT code, 6 runs (98 to 102 atoms): 124 to 269 s each on 16 vCPUs (AMD EPYC)."]}